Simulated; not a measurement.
{"material": "Mn₂Ga₅ on 4H-SiC(000-1)", "family": "contacts to silicon carbide", "design": {"semiconductor": "4H-SiC", "face": "(000-1)", "contact": "Mn2Ga5"}, "method": "Our DFT code. The contact is strained by up to 7% to fit the semiconductor's face, in up to eight orientations. For each, the learned potential PET-MAD searches where the two crystals end and how their outer atoms lie. Cells are ranked by its interface energy plus its energy for straining 1 nm of the contact. The lowest four, of those within 0.4 J/m² of the lowest, are relaxed in r²SCAN with PAW at 480 eV. Each alternates semiconductor and contact, with no vacuum and two interfaces, which are searched separately. Unless the face is polar, its barrier is the mean of the two. The electrostatic potential in the semiconductor's middle places the bulk's HSE06 band edges against r²SCAN's Fermi level, and the result is the mean over the cells. A cell's k-mesh is shifted to leave out the zone's centre and its other high-symmetry points, so that r²SCAN's narrow gap holds the Fermi level back less. VASP supplied the edges' small steps from the k-mesh to the true extrema, and the valence edge's rise by spin–orbit coupling.", "check_against_measurements": {"summary": "This method failed its comparison with measurements on such contacts. Against 8 published barriers of cleanly laid or reacted contacts on bare 6H-SiC, it was 0.39 eV off (root mean square), and 0.18 eV too high on average. Seven more, on oxygen-covered 3C-SiC, were 0.71 eV too low. Over all 15, the difference between two contacts was 0.51 eV off, which is worse than the 0.41 eV of predicting none, and had the right sign in only 12 of 23 pairs that differ by 0.2 eV or more. Most compounds, and interface energies, are unchecked. The calculated gaps are 0.11 to 0.14 eV under the measured ones in Hara's thesis (Kyoto University). So these values are this method's, and aren't known to be a real contact's.", "properties": {}}, "no_result": "2 of its 2 cells gave no result, as their electrons didn't reach self-consistency, their distances or energies were impossible, or their runs were lost.", "run_times": ["structure search with the learned potential PET-MAD, 2 runs (166 to 212 atoms): 1,108 to 1,239 s each on 16 vCPUs (AMD EPYC)."]}